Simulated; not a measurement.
{"step": "Si–O + H₂O → Si–OH + H–O", "site": "one of the stack's own Si–O bonds", "place": "0.7 Å into the amorphous SiO₂ from interface 1, 4H-SiC(11-20) under nitrided SiO₂", "stack": "nitrided SiO₂ on 4H-SiC(11-20)", "series": ["the reactions of one bond (at Si174–O246, one of the stack's own Si–O bonds) in a stack of nitrided SiO₂ on 4H-SiC(11-20), by the reagent", "the step X–Y + H₂O → X–OH + H–Y (X and Y are the bond's own atoms), at the bonds of one interface in a stack of nitrided SiO₂ on 4H-SiC(11-20), at interface 1, 4H-SiC(11-20) under nitrided SiO₂"], "model": "The clean cell has 251 atoms and is 10.7 × 10.1 Å in the plane. It repeats 15 Å of 4H-SiC and 12 Å of amorphous SiO₂, with no vacuum. In the plane the 4H-SiC has r²SCAN's lattice constant (a = 3.078 Å). The film is one small, fully bonded network of about 2.3 g/cm³, which stands in for the glass. Each face has seven Si–O and one C–Si bonds to the film, with six threefold N atoms in place of C. The cell is one of 48 networks that were annealed by switching bonds under a model of springs, with four H atoms on chosen sorts of site. The learned potential PET-MAD relaxed the lowest, and r²SCAN chose among eight for a low energy, a clean gap, a small field in the channel and a usual density. The cell was aged until 47 anneals and pushes with PET-MAD proposed nothing that r²SCAN put 0.01 eV lower. r²SCAN then relaxed its atoms and its period. A real interface has many local structures, and this is only one.", "method": "Plane-wave PAW DFT in our DFT code, with waves that fade out about a cutoff of 510 eV and end at 561, the one k-point (¼, ¼, ¼) and 0.01 eV of Gaussian smearing. A model of springs sketched routes for this step, with its possible partners and the sides from which they meet. A learned potential followed those, and proposed 2 routes. The meta-GGA r²SCAN took a single point at each one's top, and relaxed the ends of each, with all atoms free in a fixed lattice. It ran a climbing-image nudged elastic band of five inner images on 2 of them, and the one with about the lowest top is given, with a preference for the named bonds and for low ends. The screened hybrid HSE06 then relaxed that route's ends and band again. The values in the double range-separated hybrid HISS are single points on HSE06's structures. The values in r²SCAN+rVV10 and the GGA RPBE are single points on r²SCAN's structures. The periodic images of each stage's fitted dipole are removed by this study's own model of layered dielectrics. Every functional's start, top and end were solved with a search for lower electronic states. This is one step at one site of one model, and another mechanism can be lower. The energies have no vibrations, tunnelling or temperature.", "known_errors": "Against 10 measured activation energies of H₂'s reaction with dangling bonds and of the H's loss, with zero-point terms, HSE06 was 0.35 eV off on average (16% of their size). That missed our marks, but beat predicting no change between like cases. The others' mean misses were: HISS 0.36 eV (17%), r²SCAN 0.39 eV (18%). At the Si and Ge of a channel, its barriers counted from H₂ in the gas were on average 0.33 eV too low (21%), and its energies to free an H atom 0.48 eV too high (18%). Some of the measured barriers count from H₂ dissolved in the oxide, which could move that first error by 0.1 eV (6%) either way. Those are all in Si, SiGe, SiC or SiO₂, and no other material's, passivant's or step's energy was checked. In 162 cases drawn at random, a wider search from another seed found a top over 0.1 eV lower in r²SCAN for 11, by up to 1.05 eV (65% of its barrier). In 124 cases, VASP's r²SCAN barrier on the same structures differed by 0.01 eV on average (0.9%).", "notes": ["In HSE06 and r²SCAN an atom over 5 Å away moves by over 0.4 Å between the ends, so the energies may include a change in the stack itself."], "conventions": "The reaction energy is the end's less the start's. Each is this route's own local minimum, with the reactants or the products side by side, and their lowest form can lie well under it. Atoms keep their numbers in the clean stack, but for added ones and the site's own H, which follow those, and z runs across the layers. Each near atom is given in one periodic image, so a bond may cross the cell's edge. An IAO charge is an atom's charge in our DFT code's intrinsic atomic orbitals.", "bonds_in_HSE06": {"broken": ["Si174–O246", "O252–H254"], "formed": ["Si174–O252", "O246–H254"]}, "barrier_eV": {"HSE06": 1.28, "HISS": 1.48, "r²SCAN": 1.25, "r²SCAN+rVV10": 1.23, "RPBE": 1.01}, "reverse_barrier_eV": {"HSE06": 0.28, "HISS": 0.33, "r²SCAN": 0.3, "r²SCAN+rVV10": 0.3, "RPBE": 0.28}, "reaction_energy_eV": {"HSE06": 1.0, "HISS": 1.14, "r²SCAN": 0.95, "r²SCAN+rVV10": 0.93, "RPBE": 0.73}, "eV over the neutral site alone and H₂O in the gas": {"start": {"HSE06": 0.93, "HISS": 0.82, "r²SCAN": 0.66, "r²SCAN+rVV10": 0.42, "RPBE": 1.57}, "top": {"HSE06": 2.21, "HISS": 2.3, "r²SCAN": 1.91, "r²SCAN+rVV10": 1.66, "RPBE": 2.58}, "end": {"HSE06": 1.93, "HISS": 1.96, "r²SCAN": 1.61, "r²SCAN+rVV10": 1.35, "RPBE": 2.3}}, "agreement_of_the_functionals": {"spread_of_the_barrier": "0.47 eV, or 37% of HSE06's barrier", "all_give_the_reaction_energy_one_sign": true}, "paths": {"HSE06": {"distance_along_it_angstrom": [0.0, 1.14, 2.22, 2.63, 3.42, 4.41, 4.76], "uncorrected_energy_eV": [0.0, 0.07, 0.31, 0.5, 1.28, 1.02, 1.0], "lengths_angstrom": {"Si174–O246": [1.66, 1.66, 1.69, 1.72, 1.95, 2.38, 2.5], "Si174–O252": [2.85, 2.67, 2.29, 2.13, 1.84, 1.7, 1.69], "O246–H254": [2.14, 2.61, 2.17, 1.9, 1.14, 0.97, 0.97], "O252–H254": [0.95, 0.96, 0.96, 0.96, 1.24, 1.78, 1.8]}}, "r²SCAN": {"distance_along_it_angstrom": [0.0, 0.04, 1.47, 2.43, 3.33, 3.99, 4.68], "uncorrected_energy_eV": [0.0, 0.0, 0.12, 0.44, 1.25, 1.03, 0.95], "lengths_angstrom": {"Si174–O246": [1.67, 1.67, 1.67, 1.71, 1.97, 2.24, 2.5], "Si174–O252": [2.83, 2.83, 2.54, 2.18, 1.85, 1.73, 1.69], "O246–H254": [2.15, 2.15, 2.53, 1.99, 1.15, 0.98, 0.97], "O252–H254": [0.96, 0.96, 0.96, 0.96, 1.24, 1.68, 1.85]}}}, "hydrogen's_vibrations_in_r²SCAN": {"moving_atoms_with_all_others_held": ["H254"], "harmonic_modes_per_cm": {"start": [520, 1070, 3756], "top": ["544i", 1241, 1827], "end": [619, 955, 3572]}, "zero_point_energy_to_add_eV": {"barrier": {"H": -0.141, "D": -0.1}, "reverse_barrier": {"H": -0.129, "D": -0.091}, "reaction_energy": {"H": -0.012, "D": -0.009}}}, "rates": {"about": "Estimates as (kT/h) exp(−barrier/kT), with any zero-point term above, and with no entropy or tunnelling. They are for atoms that already lie as at that end, so the supply of a reactant isn't in them. A barrier under 0.15 eV has none, nor has a path with no top between its ends, or an end that is held or that lies over a dip. The isotope ratio is from the harmonic partition functions of the modes above. An error of 0.1 eV is a factor of 18 at 125 °C, and of 6 at 400 °C.", "forward at 125 °C": {"log10_per_second": {"HSE06": -1.5, "HISS": -4.0, "r²SCAN": -1.1, "r²SCAN+rVV10": -0.9, "RPBE": 1.9}, "spread_in_decades": 5.9, "rate_over_that_with_D_for_every_moving_H": 3.9}, "forward at 400 °C": {"log10_per_second": {"HSE06": 4.6, "HISS": 3.1, "r²SCAN": 4.8, "r²SCAN+rVV10": 5.0, "RPBE": 6.6}, "spread_in_decades": 3.5, "rate_over_that_with_D_for_every_moving_H": 2.5}, "reverse at 125 °C": {"log10_per_second": {"HSE06": 11.0, "HISS": 10.4, "r²SCAN": 10.8, "r²SCAN+rVV10": 10.8, "RPBE": 11.0}, "spread_in_decades": 0.6, "rate_over_that_with_D_for_every_moving_H": 3.4}, "reverse at 400 °C": {"log10_per_second": {"HSE06": 12.0, "HISS": 11.6, "r²SCAN": 11.9, "r²SCAN+rVV10": 11.9, "RPBE": 12.0}, "spread_in_decades": 0.4, "rate_over_that_with_D_for_every_moving_H": 2.3}}, "electrons_in_HSE06": {"gap of 4H-SiC, eV": 3.13, "start": {"iao_charges": {"O252": -0.78, "H253": 0.38, "H254": 0.38, "Si174": 1.67, "O246": -0.9}}, "top": {"iao_charges": {"O252": -0.77, "H253": 0.39, "H254": 0.39, "Si174": 1.62, "O246": -0.82}}, "end": {"iao_charges": {"O252": -0.83, "H253": 0.39, "H254": 0.4, "Si174": 1.64, "O246": -0.8}}}, "ends_in_HSE06": {"start": [{"atom": "O252", "bonds_angstrom": {"H254": 0.954, "H253": 0.96}, "bond_angles_degrees": [104.7]}, {"atom": "H253", "bonds_angstrom": {"O252": 0.96}}, {"atom": "H254", "bonds_angstrom": {"O252": 0.954}}, {"atom": "Si174", "bonds_angstrom": {"O194": 1.614, "O214": 1.647, "O246": 1.663, "C158": 1.886}, "bond_angles_degrees": [102.8, 103.2, 109.3, 110.1, 114.2, 117.3]}, {"atom": "O246", "bonds_angstrom": {"Si159": 1.649, "Si174": 1.663}, "bond_angles_degrees": [127.4]}], "end": [{"atom": "O252", "bonds_angstrom": {"H253": 0.96, "Si174": 1.688}, "bond_angles_degrees": [114.9]}, {"atom": "H253", "bonds_angstrom": {"O252": 0.96}}, {"atom": "H254", "bonds_angstrom": {"O246": 0.966}}, {"atom": "Si174", "bonds_angstrom": {"O194": 1.664, "O214": 1.666, "O252": 1.688, "C158": 1.905}, "bond_angles_degrees": [91.3, 101.0, 105.0, 105.3, 121.7, 134.1]}, {"atom": "O246", "bonds_angstrom": {"H254": 0.966, "Si159": 1.63}, "bond_angles_degrees": [114.7]}]}, "near_atoms_in_HSE06_angstrom": {"start": {"H254": [-0.7, 0.41, 0.56], "O246": [0.79, -0.17, -0.86], "O252": [-0.86, -0.42, 1.02], "H253": [-1.7, -0.29, 1.47], "Si174": [1.04, -1.79, -0.6], "Si159": [-0.01, 0.53, -2.13], "O224": [-1.33, 2.19, 1.19], "N152": [-1.63, -0.12, -2.25], "O234": [1.0, 1.96, 2.08], "O194": [0.74, -2.35, 0.88], "C158": [0.0, -2.59, -1.96], "Si167": [-0.53, 2.12, 2.59], "N160": [0.03, 2.3, -2.17], "O214": [2.63, -2.14, -0.82], "O230": [2.07, 2.7, -0.39], "O212": [-1.17, 0.89, 3.43], "O200": [-3.4, -0.71, 1.36], "O243": [-2.62, -2.24, -0.71], "Si186": [2.11, 2.81, 1.25], "C140": [0.91, -0.1, -3.6], "Si185": [0.87, -2.17, 2.48], "O238": [-0.4, -1.68, 3.39], "Si147": [1.61, 3.08, -1.94], "Si169": [-3.38, -2.19, 0.7], "Si139": [0.85, -1.98, -3.56], "Si187": [-0.59, -0.34, 4.29], "N146": [3.69, -0.17, -2.31], "Si145": [3.57, -1.9, -2.14], "O220": [-2.68, -3.22, 1.72], "Si171": [-4.52, 0.38, 0.92]}, "top, those over 0.1 Å from the start": {"H254": [0.0, 0.0, 0.0], "O246": [0.77, 0.08, -0.84], "O252": [-0.57, -1.0, 0.45], "H253": [-0.8, -1.2, 1.36], "Si174": [0.84, -1.82, -0.4], "Si159": [-0.06, 0.64, -2.17], "O224": [-1.24, 2.03, 1.06], "O234": [1.06, 1.83, 2.0], "O194": [0.97, -2.72, 1.0], "Si167": [-0.48, 1.97, 2.48], "N160": [-0.01, 2.39, -2.2], "O214": [2.48, -1.98, -0.79], "O212": [-1.07, 0.67, 3.23], "O200": [-3.23, -0.69, 1.26], "O243": [-2.73, -2.29, -0.79], "Si186": [2.17, 2.72, 1.21], "Si185": [1.08, -2.42, 2.57], "O238": [-0.28, -1.83, 3.29], "Si187": [-0.52, -0.49, 4.21], "Si145": [3.47, -1.83, -2.07], "O220": [-2.59, -3.24, 1.65], "Si171": [-4.4, 0.38, 0.94]}, "end, those over 0.1 Å from the start": {"H254": [0.65, 0.54, -0.1], "O246": [0.97, 0.36, -0.99], "O252": [-0.17, -0.96, 0.46], "H253": [-0.64, -1.32, 1.22], "Si174": [0.87, -2.04, -0.31], "Si159": [-0.07, 0.71, -2.19], "O224": [-1.23, 2.01, 1.03], "O234": [1.07, 1.79, 1.95], "O194": [0.9, -3.03, 1.03], "Si167": [-0.47, 1.9, 2.45], "N160": [-0.04, 2.46, -2.23], "O214": [2.48, -2.01, -0.72], "O230": [2.07, 2.81, -0.42], "O212": [-1.07, 0.59, 3.17], "O200": [-3.19, -0.69, 1.26], "Si186": [2.19, 2.72, 1.21], "Si185": [1.04, -2.56, 2.58], "O238": [-0.31, -1.95, 3.29], "Si139": [0.81, -1.91, -3.5], "Si187": [-0.55, -0.57, 4.16], "Si145": [3.47, -1.82, -2.04], "O220": [-2.58, -3.25, 1.69], "Si171": [-4.37, 0.38, 0.94]}}, "other_routes_in_r²SCAN": ["Its top lies 0.46 eV under the given one's, and in it Si174–O246 doesn't change as named."], "run_times": ["r²SCAN relaxation in our DFT code (251 atoms): 35 s on 16 vCPUs (AMD EPYC).", "r²SCAN single point with a search for lower states in our DFT code, 4 runs (251 to 254 atoms): 76 to 211 s each on 16 vCPUs (AMD EPYC, Intel Xeon).", "sketches of the reaction's routes from a model of springs: 4 s on 2 vCPUs (AMD EPYC).", "searches for saddles and their ends with a learned potential, and not DFT (254 atoms): 29 s on one shared H100.", "r²SCAN single point in our DFT code, 2 runs (254 atoms): 27 to 32 s each on 16 vCPUs (AMD EPYC).", "r²SCAN relaxation of a reaction's end in our DFT code, 4 runs (254 atoms): 58 to 121 s each on 16 vCPUs (AMD EPYC 9755, Intel Xeon).", "r²SCAN elastic band in our DFT code, 2 runs (254 atoms): 603 to 613 s each on 16 vCPUs (Intel Xeon, Intel Xeon 6975P-C).", "HSE06 relaxation in our DFT code (251 atoms): 246 s on 16 vCPUs (AMD EPYC).", "HSE06 single point with a search for lower states in our DFT code (251 atoms): 25 s on one H200.", "HSE06 relaxation of a reaction's end in our DFT code (254 atoms): 416 s on 16 vCPUs (AMD EPYC).", "HSE06 relaxation of a reaction's end in our DFT code (254 atoms): 17 s on one H100.", "HSE06 elastic band in our DFT code (254 atoms): 92 s on one H100.", "HSE06 single point with a search for lower states in our DFT code, 3 runs (254 atoms): 30 to 31 s each on one H100.", "HISS single point with a search for lower states in our DFT code, 3 runs (254 atoms): 42 to 55 s each on one H100.", "HISS single point with a search for lower states in our DFT code (251 atoms): 45 s on one H200.", "RPBE single point with a search for lower states in our DFT code, 4 runs (251 to 254 atoms): 54 to 130 s each on 16 vCPUs (AMD EPYC, Intel Xeon).", "r²SCAN+rVV10 single point with a search for lower states in our DFT code, 4 runs (251 to 254 atoms): 69 to 129 s each on 16 vCPUs (AMD EPYC, Intel Xeon).", "r²SCAN displacements of hydrogen in our DFT code, 3 runs (254 atoms): 199 to 237 s each on 16 vCPUs (Intel Xeon, Intel Xeon Platinum 8488C)."]}